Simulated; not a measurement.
{"formula": "Y6AuS5", "space_group": "C2/m", "property": "surface energy and work function", "of": {"face": "(0 0 1)", "terminations": ["half a plane of Y, with 3 S at 1.61 Å beneath it as cut", "half a plane of Y, with AuS2 at 1.62 Å beneath it as cut"]}, "method": {"name": "r²SCAN on a slab", "program": "dft", "known_error": "In our r²SCAN tests, work functions were 0.2 eV too low on average and up to 0.7 (37 faces of 16 crystals), and five elements' mean surface energies within 21% of measurement; compounds' are untested."}, "notes": ["The surface stress is rough: in our test on one face of a metal, it went from 0.8 to 1.9 N/m with the mesh and the thickness.", "The cut leaves half of one plane on each side, and a face that ends in a whole plane can have very different values.", "The cut breaks 18.4 Y–S (2.76 to 2.82 Å) and 3.7 Y–Au (2.83 Å) bonds per nm², for the two new faces together.", "The slab's two sides differ, so its energy and stress are their means, and any pair of numbers is in the order of the terminations.", "The slab is bare and stoichiometric. A learned potential (PET-OMat) chose its cut and starting positions, from which r²SCAN relaxed it, with its middle held. A reconstruction may have been missed, and no other thickness was tried.", "The values leave out spin–orbit coupling."], "structure": {"cell": {"a": 6.866, "b": 11.893, "c": 6.857, "beta": 109.41}, "sites": [["Y", "4i", 0.2534, 0, 0.7479], ["Y", "8j", 0.2484, 0.3311, 0.7494], ["Au", "2a", 0, 0, 0], ["S", "2d", 0, 0.5, 0.5], ["S", "4g", 0, 0.3343, 0], ["S", "4h", 0, 0.1683, 0.5]], "relaxed_in": "r²SCAN", "starting_structure": "a calculated one from the Alexandria database", "slab": {"atoms": 48, "thickness_A": 12.9, "surface_cell": {"a": 6.87, "b": 11.89, "gamma": 90.0}}}, "values": {"mean_surface_energy_J_per_m2": 1.35, "work_function_eV": [3.2, 2.78], "mean_tensile_surface_stress_averaged_over_directions_N_per_m": 0.2, "outer_atoms_move_out_from_slab_middle_A": [{"Y": -0.24}, {"Y": -0.25}]}, "ground_state": {"method": "r²SCAN", "program": "dft", "energy_above_hull_meV_per_atom": 0, "magnetic_order": "none"}, "notes_on_the_results": {"notes": ["Another cut of this face gives 1.39 J/m², as the mean of its two sides.", "Another cut of this face gives 1.36 J/m²."]}, "run_times": {"this_property": ["The learned potential PET-OMat, first guess at the structure, which DFT may not use (12 atoms): 6 s on 4 vCPUs (AMD EPYC).", "The learned potential PET-OMat, screening and relaxations of candidate slabs, 3 runs (at most 112 atoms): from 29 s (1 face) to 3.0 min (17 faces) on 16 vCPUs (AMD EPYC), summing to 4.2 min.", "r²SCAN relaxation in a fixed cell, 5 runs (cell with vacuum): from 43 s (24 atoms, 36 k-points, 4 steps) to 3.6 min (48 atoms, 24 k-points, 5 steps) on 16 vCPUs (Intel Xeon), summing to 12 min.", "r²SCAN single point, 10 runs: from 18 s (12 atoms, 840 k-points) to 2.8 min (48 atoms, 40 k-points, cell with vacuum) on 16 vCPUs, summing to 12 min.", "Together these used 7.4 vCPU-hours.", "These runs were for 5 cuts of its faces together."]}}